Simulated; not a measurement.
{"formula": "C13H13NO5", "space_group": "Pc", "property": "electric field gradients and quadrupole couplings", "method": {"name": "r²SCAN+rVV10", "program": "dft", "known_error": "In our tests on 74 crystals, 83 quadrupole couplings of various elements lay typically 10% from the measured ones, and within 25% four times in five, though small ones can be far off."}, "notes": ["The gradients are for atoms at rest. Vzz is the tensor's principal value of largest size. A coupling is the size of eQVzz/h, for the isotope's tabulated quadrupole moment Q (Stone, IAEA, INDC(NDS)-0833, 2021). A site's number counts its element's sites in the structure's order.", "Our tests had no ²H, and no ¹⁴N in a molecule. Where water or a CH₃, NH₃ or NH₄ group turns, a measured coupling is an average, and can be far smaller.", "The remaining notes are on the crystal's structure and ground state.", "In a crystal of molecules, the gap in r²SCAN+rVV10 was typically 35 to 45% narrower than by G₀W₀ in our tests."], "caution": "Some of these results are doubtful; see the notes after them.", "values": {"sites": {"C1": {"Vzz_1e21_V_per_m2": 2.6, "asymmetry": 0.29}, "C2": {"Vzz_1e21_V_per_m2": 3.06, "asymmetry": 0.35}, "C3": {"Vzz_1e21_V_per_m2": 3.26, "asymmetry": 0.2}, "C4": {"Vzz_1e21_V_per_m2": 3.41, "asymmetry": 0.19}, "C5": {"Vzz_1e21_V_per_m2": 3.43, "asymmetry": 0.11}, "C6": {"Vzz_1e21_V_per_m2": 3.22, "asymmetry": 0.27}, "C7": {"Vzz_1e21_V_per_m2": 3.77, "asymmetry": 0.13}, "C8": {"Vzz_1e21_V_per_m2": 1.3, "asymmetry": 0.7}, "C9": {"Vzz_1e21_V_per_m2": 3.64, "asymmetry": 0.13}, "C10": {"Vzz_1e21_V_per_m2": 3.9, "asymmetry": 0.73}, "C11": {"Vzz_1e21_V_per_m2": 3.81, "asymmetry": 0.33}, "C12": {"Vzz_1e21_V_per_m2": -3.14, "asymmetry": 0.89}, "C13": {"Vzz_1e21_V_per_m2": -3.39, "asymmetry": 0.15}, "H1": {"Vzz_1e21_V_per_m2": 2.75, "asymmetry": 0.06, "isotope": "2H", "quadrupole_coupling_size_MHz": 0.19, "highest_NQR_line_MHz": 0.146}, "H2": {"Vzz_1e21_V_per_m2": 2.84, "asymmetry": 0.06, "isotope": "2H", "quadrupole_coupling_size_MHz": 0.196, "highest_NQR_line_MHz": 0.15}, "H3": {"Vzz_1e21_V_per_m2": 2.82, "asymmetry": 0.05, "isotope": "2H", "quadrupole_coupling_size_MHz": 0.195, "highest_NQR_line_MHz": 0.149}, "H4": {"Vzz_1e21_V_per_m2": 2.87, "asymmetry": 0.03, "isotope": "2H", "quadrupole_coupling_size_MHz": 0.198, "highest_NQR_line_MHz": 0.15}, "H5": {"Vzz_1e21_V_per_m2": 3.64, "asymmetry": 0.12, "isotope": "2H", "quadrupole_coupling_size_MHz": 0.252, "highest_NQR_line_MHz": 0.197}, "H6": {"Vzz_1e21_V_per_m2": 3.75, "asymmetry": 0.13, "isotope": "2H", "quadrupole_coupling_size_MHz": 0.259, "highest_NQR_line_MHz": 0.203}, "H7": {"Vzz_1e21_V_per_m2": 2.58, "asymmetry": 0.05, "isotope": "2H", "quadrupole_coupling_size_MHz": 0.178, "highest_NQR_line_MHz": 0.136}, "H8": {"Vzz_1e21_V_per_m2": 2.73, "asymmetry": 0.06, "isotope": "2H", "quadrupole_coupling_size_MHz": 0.188, "highest_NQR_line_MHz": 0.144}, "H9": {"Vzz_1e21_V_per_m2": 1.59, "asymmetry": 0.15, "isotope": "2H", "quadrupole_coupling_size_MHz": 0.11, "highest_NQR_line_MHz": 0.087}, "H10": {"Vzz_1e21_V_per_m2": 2.63, "asymmetry": 0.11, "isotope": "2H", "quadrupole_coupling_size_MHz": 0.182, "highest_NQR_line_MHz": 0.141}, "H11": {"Vzz_1e21_V_per_m2": 2.83, "asymmetry": 0.1, "isotope": "2H", "quadrupole_coupling_size_MHz": 0.196, "highest_NQR_line_MHz": 0.152}, "H12": {"Vzz_1e21_V_per_m2": 2.81, "asymmetry": 0.12, "isotope": "2H", "quadrupole_coupling_size_MHz": 0.194, "highest_NQR_line_MHz": 0.152}, "H13": {"Vzz_1e21_V_per_m2": 2.76, "asymmetry": 0.07, "isotope": "2H", "quadrupole_coupling_size_MHz": 0.191, "highest_NQR_line_MHz": 0.146}, "O1": {"Vzz_1e21_V_per_m2": -13.8, "asymmetry": 0.82, "isotope": "17O", "quadrupole_coupling_size_MHz": 8.56, "highest_NQR_line_MHz": 2.33}, "O2": {"Vzz_1e21_V_per_m2": -12.5, "asymmetry": 0.59, "isotope": "17O", "quadrupole_coupling_size_MHz": 7.72, "highest_NQR_line_MHz": 2.19}, "O3": {"Vzz_1e21_V_per_m2": 11.8, "asymmetry": 0.07, "isotope": "17O", "quadrupole_coupling_size_MHz": 7.31, "highest_NQR_line_MHz": 2.19}, "O4": {"Vzz_1e21_V_per_m2": -11.2, "asymmetry": 0.67, "isotope": "17O", "quadrupole_coupling_size_MHz": 6.96, "highest_NQR_line_MHz": 1.94}, "O5": {"Vzz_1e21_V_per_m2": -14.8, "asymmetry": 0.09, "isotope": "17O", "quadrupole_coupling_size_MHz": 9.13, "highest_NQR_line_MHz": 2.74}, "N": {"Vzz_1e21_V_per_m2": -2.76, "asymmetry": 0.1, "Vzz_axis": "at 86° to its shortest bond (to C)", "isotope": "14N", "quadrupole_coupling_size_MHz": 1.36, "highest_NQR_line_MHz": 1.06}}}, "structure": {"cell": {"a": 10.036, "b": 7.665, "c": 7.868, "beta": 104.34}, "sites": [["C", "2a", 0, 0.0514, 0], ["C", "2a", 0.0387, 0.1237, 0.4817], ["C", "2a", 0.0584, 0.3527, 0.0849], ["C", "2a", 0.1022, 0.1801, 0.0671], ["C", "2a", 0.1753, 0.1682, 0.5296], ["C", "2a", 0.2413, 0.1296, 0.1166], ["C", "2a", 0.2763, 0.0413, 0.598], ["C", "2a", 0.5934, 0.2204, 0.0246], ["C", "2a", 0.6183, 0.2994, 0.7221], ["C", "2a", 0.6448, 0.251, 0.2186], ["C", "2a", 0.6796, 0.3184, 0.9214], ["C", "2a", 0.8622, 0.1027, 0.9546], ["C", "2a", 0.9222, 0.3931, 1.0373], ["H", "2a", 0.1336, 0.4508, 0.1426], ["H", "2a", 0.2068, 0.3009, 0.5124], ["H", "2a", 0.3182, 0.2269, 0.1711], ["H", "2a", 0.3833, 0.0805, 0.6361], ["H", "2a", 0.3897, 0.4564, 0.7862], ["H", "2a", 0.3924, 0.4446, 0.4557], ["H", "2a", 0.487, 0.2662, 0.9827], ["H", "2a", 0.5904, 0.0801, 1], ["H", "2a", 0.6125, 0.199, 0.4446], ["H", "2a", 0.6776, 0.4567, 0.9517], ["H", "2a", 0.7802, 0.0109, 0.9051], ["H", "2a", 0.8812, 0.5215, 1.0488], ["H", "2a", 0.9595, 0.2187, 0.4274], ["O", "2a", 0.33, 0.5058, 0.3599], ["O", "2a", 0.5061, 0.3753, 0.6641], ["O", "2a", 0.5695, 0.1744, 0.3122], ["O", "2a", 0.683, 0.2101, 0.635], ["O", "2a", 0.7478, 0.3363, 0.2828], ["N", "2a", 0.8259, 0.2672, 0.9725]], "relaxed_in": "r²SCAN+rVV10", "starting_structure": "a measured one from the Crystallography Open Database"}, "ground_state": {"method": "r²SCAN+rVV10", "program": "dft", "energy_above_hull_meV_per_atom": 173, "magnetic_order": "none"}, "notes_on_the_results": {"notes": ["Among the atoms of N, Vzz lies along 2 different directions.", "By Löwdin's projections, N's p orbital along the axis of Vzz holds 1.37 electrons, and the two across it 1.21 each on average. These counts move charge from anions to cations, so they compare only between sites with like neighbours, and to about 0.03 electron. In our tests an imbalance of under 0.2 electron followed the gradient poorly.", "Where the asymmetry is near 1, Vzz's sign and axis say little.", "The remaining notes are on the crystal's structure and ground state.", "The crystal's relaxation moved far from the starting structure.", "Its volume ends 6% smaller than in the measured structure from which it began. The calculation leaves out thermal and zero-point expansion."]}, "run_times": {"this_property": ["r²SCAN+rVV10 single point with electric field gradients (64 atoms, 72 k-points): 30 s on 16 vCPUs (AMD EPYC).", "r²SCAN+rVV10 single point (64 atoms, 72 k-points): 34 s on 16 vCPUs (AMD EPYC).", "Together these used 17 vCPU-minutes."]}}